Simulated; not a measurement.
{"formula": "CuSeO4·5H2O", "space_group": "P-1", "property": "surface energy and band edges", "of": {"face": "(0 0 1)", "termination": "half a plane of Cu, with H at 0.12 Å beneath it as cut"}, "method": {"name": "r²SCAN+rVV10 on a slab", "program": "dft"}, "notes": ["The cut leaves half of one plane on each side, and a face that ends in a whole plane can have very different values.", "The cut breaks 8.5 Cu–O (1.96 to 2.34 Å) bonds per nm², besides 5.7 H···O (1.74 Å) hydrogen bonds, for the two new faces together.", "The slab is bare and stoichiometric. A learned potential (PET-OMat) chose its cut and starting positions, from which r²SCAN+rVV10 relaxed it.", "The remaining notes are on the crystal's structure and ground state.", "Without a U, the gap in r²SCAN+rVV10 of a compound with moments on an open d shell can be several times too narrow.", "r²SCAN+rVV10 can choose the wrong magnetic order, or give one to a crystal that really has none."], "caution": "Some of these results are doubtful; see the notes after them.", "values": {"surface_energy_J_per_m2": null, "ionisation_energy_eV": null, "electron_affinity_eV": null}, "structure": {"cell": {"a": 6.063, "b": 6.101, "c": 10.633, "alpha": 77.19, "beta": 82, "gamma": 72.91}, "sites": [["Cu", "1a", 0, 0, 0], ["Cu", "1g", 0, 0.5, 0.5], ["H", "2i", 0.0762, 0.1883, 0.7041], ["H", "2i", 0.1281, 0.3024, 0.0851], ["H", "2i", 0.1475, 0.6377, 0.8886], ["H", "2i", 0.2279, 0.6067, 0.6477], ["H", "2i", 0.2273, 0.7802, 0.5116], ["H", "2i", 0.32, 0.1863, 0.8689], ["H", "2i", 0.3044, 0.9073, 0.3071], ["H", "2i", 0.3209, 0.177, 0.6245], ["H", "2i", 0.3412, 0.0871, 0.3805], ["H", "2i", 0.4182, 0.9032, 0.8891], ["Se", "2i", 0.3879, 0.5072, 0.2147], ["O", "2i", 0.0125, 0.727, 0.9366], ["O", "2i", 0.153, 0.2101, 0.6172], ["O", "2i", 0.1336, 0.6925, 0.5753], ["O", "2i", 0.2097, 0.7713, 0.1838], ["O", "2i", 0.2786, 0.0372, 0.889], ["O", "2i", 0.3346, 0.3821, 0.3648], ["O", "2i", 0.3439, 0.4657, 0.8004], ["O", "2i", 0.3729, 0.3437, 0.1134], ["O", "2i", 0.3762, 0.9187, 0.3813]], "relaxed_in": "r²SCAN+rVV10", "starting_structure": "a measured one from the Crystallography Open Database", "slab": {"atoms": 84, "thickness_A": 10.3, "surface_cell": {"a": 6.06, "b": 11.92, "gamma": 102.0}}}, "ground_state": {"method": "r²SCAN+rVV10", "program": "dft", "energy_above_hull_meV_per_atom": 0, "magnetic_order": "ferromagnetic", "kind_of_order_is_decided_in_this_method": false}, "notes_on_the_results": {"notes": ["More than 3.5 Å below the face, neighbouring atoms move 0.5 Å against each other as the slab relaxes, so it may no longer be a piece of this crystal. So its figures are unreliable, and none is given as a value.", "The remaining notes are on the crystal's structure and ground state.", "The magnetic order is undecided, since the lowest states are too close to rank with confidence."], "on_the_method": {"known_error": "None applies, since it gives no value."}}, "run_times": {"this_property": ["The learned potential PET-OMat, first guess at the structure, which DFT may not use (42 atoms): 23 s on 4 vCPUs (AMD EPYC).", "The learned potential PET-OMat, screening and relaxations of candidate slabs, 4 runs: from 4.2 min (at most 96 atoms, 1 face) to 14 min (at most 200 atoms, 8 faces) on 16 vCPUs, summing to 41 min.", "r²SCAN+rVV10 relaxation in a fixed cell, 9 runs (spin-polarised, cell with vacuum): from 59 s (84 atoms, 6 k-points, 10 steps) to 3.8 min (168 atoms, 8 k-points, 9 steps) on 16 vCPUs, summing to 20 min.", "r²SCAN+rVV10 single point, 16 runs (spin-polarised): from 16 s (42 atoms, 48 k-points) to 2.8 min (210 atoms, 8 k-points, cell with vacuum) on 16 vCPUs, summing to 18 min.", "r²SCAN+rVV10 single point with band energies, 5 runs (spin-polarised): from 13 s (42 atoms, 24 k-points, bands at 1 k-point) to 4.2 min (210 atoms, 8 k-points, bands at 17 k-points, cell with vacuum) on 16 vCPUs, summing to 13 min.", "HSE06 single point with band energies (42 atoms, 24 k-points, bands at 6 k-points, spin-polarised): 61 s on 16 vCPUs (AMD EPYC).", "HSE06 single point, 4 runs (spin-polarised, cell with vacuum): from 1.9 min (126 atoms, 2 k-points) to 5.4 min (84 atoms, 6 k-points) on 16 vCPUs, summing to 12 min.", "Together these used 28 vCPU-hours.", "These runs were for 5 cuts of its faces together."]}}